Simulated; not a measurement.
{"formula": "LaZrSn", "space_group": "P4/nmm", "property": "electric field gradients and quadrupole couplings", "method": {"name": "r²SCAN", "program": "dft", "known_error": "In our tests on 74 crystals, none a known magnet or with a U, 83 quadrupole couplings lay typically 10% from the measured ones, but small ones can be far off, and in four salts with nearly degenerate d orbitals Fe's Mössbauer splittings were mostly 1.6 to 3 times too large."}, "notes": ["The gradients are for atoms at rest. Vzz is the tensor's principal value of largest size. A coupling is the size of eQVzz/h, for the isotope's tabulated quadrupole moment Q (Stone, IAEA, INDC(NDS)-0833, 2021).", "Spin–orbit coupling is left out, which can move the gradients at and beside Sn. In our tests it moved some heavy elements' by next to nothing, and Bi's in Bi₂Se₃ by over half.", "The gradients are those of the magnetic state, whose order, uneven filling of the orbitals or slight distortion can give a site a gradient or an asymmetry that the structure's symmetry forbids. Where it makes a site's atoms differ, the largest is given. An NQR line leaves out the hyperfine field of that order, which would split it.", "The remaining notes are on the crystal's structure and ground state.", "r²SCAN can give a metal moments that are too large, or that the real one lacks, and can choose the wrong order."], "caution": "Some of these results are doubtful; see the notes after them.", "values": {"sites": {"La": {"Vzz_1e21_V_per_m2": -2.62, "asymmetry": 0.0, "Vzz_axis": "along c (towards a neighbouring Sn)", "isotope": "139La", "quadrupole_coupling_size_MHz": 13.1, "highest_NQR_line_MHz": 2.8}, "Zr": {"Vzz_1e21_V_per_m2": -1.69, "asymmetry": 0.0, "isotope": "91Zr", "quadrupole_coupling_size_MHz": 7.18, "highest_NQR_line_MHz": 2.15}, "Sn": {"Vzz_1e21_V_per_m2": 0.13, "asymmetry": 0.0}}}, "structure": {"origin_choice": 2, "cell": {"a": 4.492, "c": 8.738}, "sites": [["La", "2c", 0.25, 0.25, 0.3508], ["Zr", "2a", 0.75, 0.25, 0], ["Sn", "2c", 0.25, 0.25, 0.7581]], "relaxed_in": "r²SCAN", "starting_structure": "a calculated one from the Alexandria database"}, "ground_state": {"method": "r²SCAN", "program": "dft", "energy_above_hull_meV_per_atom": 19, "magnetic_order": "ferromagnetic"}, "notes_on_the_results": {"notes": ["At Zr and Sn, a coarser mesh of k-points may change the gradient by up to a quarter, or by 0.04 × 10²¹ V/m² where it is small."]}, "run_times": {"this_property": ["r²SCAN single point with electric field gradients, 2 runs (6 atoms, spin-polarised): 32 s (980 k-points) and 90 s (2,250 k-points) on 16 vCPUs (Intel Xeon)."]}}